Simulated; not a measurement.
{"formula": "Ag2Al2TeSe3", "space_group": "C2", "property": "point defect", "of": {"defect": "Te on Se's site", "site": ["Se", "4c", 0.2495, 0.2697, 0.7107]}, "method": {"name": "DD-RSH-CAM supercell at one k-point, with the atoms held where r²SCAN+rVV10 left them after a search in PBEsol, and corrected for its size", "program": "VASP 6.6.1, with our DFT code for the band gap and the permittivities, and pydefect 0.10.1 for the correction"}, "notes": ["Charges from +2 to −2 were calculated, in a supercell of 48 atoms whose images lie 11.1 Å apart. There, at one mean-value k-point, away from Γ, VASP relaxed 16 defect structures with PBEsol, and then, with r²SCAN+rVV10, the best at each charge that the defect held. A relaxation stops, often at its first step in the second functional, once it is predicted to gain under 4 meV more in the first or 8 meV in the second, and that gain is counted. One that runs out of steps may have up to 50 meV left. The size correction (after Kumagai and Oba) uses a static permittivity of 8.4 to 8.9 by axis. Of two sites it is on the one that is lowest at a charge of 0, by 0.03 eV in PBEsol. Its other charges were started only there, and on another site its levels may differ.", "An electron that might trap itself beside it wasn't sought. Only the nearest neighbours are listed, so longer bonds may be left out.", "The remaining notes are on the crystal's structure and ground state.", "r²SCAN+rVV10 puts Cu's and Ag's filled d levels too high, so such a compound's gap is typically 0.6 to 1.1 eV too narrow, and can close."], "caution": "Some of these results are doubtful; see the notes after them.", "values": {"host_band_gap_eV": 2.71, "stable_charges": [0], "further_charges_may_be_stable": true, "transition_levels": []}, "structure": {"cell": {"a": 12.573, "b": 6.013, "c": 6.137, "beta": 117.71}, "sites": [["Ag", "4c", 0.133, 0, 0.873], ["Al", "4c", 0.129, 0.5251, 0.3892], ["Te", "2a", 0, 0.2886, 0], ["Se", "2b", 0, 0.7369, 0.5], ["Se", "4c", 0.2495, 0.2697, 0.7107]], "relaxed_in": "r²SCAN+rVV10", "starting_structure": "a calculated one from the Open Quantum Materials Database"}, "ground_state": {"method": "r²SCAN+rVV10", "program": "our DFT code", "energy_above_hull_meV_per_atom": 29, "magnetic_order": "none"}, "notes_on_the_results": {"notes": ["VASP then ran DD-RSH-CAM on three of the defect's structures and on the perfect cell, with the atoms held. Those are the states that were stable in r²SCAN or might become so, and the hybrid hasn't tested any other charge. The valence-band top is the perfect cell's highest level, moved by r²SCAN's step from its k-point to the true top, and the gap of 2.7 eV is DD-RSH-CAM's by our DFT code. These values leave out spin–orbit coupling, which narrows the ground state's gap by 0.06 eV. DD-RSH-CAM's share of exact exchange falls from 100% at short range to 15% at long range, which is the inverse of the crystal's electronic permittivity, and is half way between at 0.4 Å.", "A charge of +1 isn't counted, since its last carriers may belong to the host, and stay near the defect only in so small a cell. But it may be a real state of the defect.", "As the Fermi level rises through the gap, the defect's charge seems to go from +1 to 0. (+1/0) isn't settled, and came out 0.15 eV above the valence-band top and 2.56 eV below the conduction-band bottom. No negative state was found to be stable in the gap.", "Counting from the valence-band top, the study from r²SCAN+rVV10's energies, in HSE06's gap of 2.2 eV, has no level in the gap.", "At a charge of 0, it has 2 Al at 2.58 Å and 2 Ag at 2.75 Å, where Se had 2 Al at 2.40 Å and 2 Ag at 2.67 Å. At a charge of +1, with one unpaired electron and 58% of the atoms' spin on three Te, it has 2 Al at 2.62 Å and 2 Ag at 2.75 Å, where Se had 2 Al at 2.40 Å and 2 Ag at 2.67 Å."], "on_the_method": {"known_error": "This sort of defect wasn't checked systematically, but donors' levels deeper than 0.1 eV were 0.4 eV from measured ones on average, and anion vacancies' 0.2 eV."}}, "run_times": {"this_property": ["Our DFT code, r²SCAN DFPT permittivity and Born charges with their ground state (8 atoms, 75 k-points, 7×7×7 k-mesh for the density and further k-points of its own for the field's response): 63 s on 16 vCPUs (AMD EPYC).", "Our DFT code, RPA@r²SCAN dielectric matrix at one q-point with its ground state (8 atoms, 4 k-points, 857 empty bands, 150 eV screening cutoff): 17 s on 16 vCPUs (AMD EPYC).", "Our DFT code, DD-RSH-CAM single point (8 atoms, 50 k-points): 81 s on 16 vCPUs (AMD EPYC).", "Our DFT code, DD-RSH-CAM's screened stand-in single point with band energies (8 atoms, 50 k-points, bands at 3 k-points): 1.9 min on 16 vCPUs (AMD EPYC).", "Our DFT code, r²SCAN single point, 2 runs (8 atoms): 8 s (50 k-points) and 30 s (200 k-points) on 4 vCPUs.", "Our DFT code, r²SCAN single point with band energies, 2 runs (8 atoms, 50 k-points): 9 s (bands at 5 k-points) and 18 s (bands at 106 k-points) on 4 vCPUs (AMD EPYC).", "Our DFT code, HSE06 single point with band energies (8 atoms, 50 k-points, bands at 3 k-points): 92 s on 16 vCPUs (AMD EPYC).", "Our DFT code, r²SCAN single point with band energies (8 atoms, 5×5×5 k-mesh, bands at 4 k-points): 18 s on 4 vCPUs (AMD EPYC).", "Our DFT code, r²SCAN DFPT Γ-point phonons, permittivity and Born charges with their ground state (8 atoms, 75 k-points, 7×7×7 k-mesh for the density and further k-points of its own for the field's response): 78 s on 16 vCPUs (AMD EPYC).", "pydefect, finite-size charge corrections, 17 runs: 2 to 4 s each on 4 vCPUs (AMD EPYC), summing to 54 s.", "Its runs, timed or not, include those on the perfect crystal, and the semilocal search for the defect's structures."]}}